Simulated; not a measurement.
{"formula": "PaSiB", "space_group": "P-6m2", "property": "optical response and colour of a metal", "method": {"name": "r²SCAN", "program": "dft", "known_error": "In our tests on 21 metals, its reflectance near 633 nm missed the measured one by 4 percentage points in the median, but by 19 to 28 in copper, TiN and AuAl₂, and in an earlier test by 38 in VN."}, "notes": ["The spectrum is that of independent particles, without local fields or spin–orbit coupling. The free electrons' damping isn't calculated, but taken as 0.1 eV. The transitions between bands are smeared by 0.1 eV, and their lifetimes, which would smooth peaks and dips, are left out.", "A reflectance is a flat surface's at normal incidence, and the colour is that of its mirror reflection in daylight. They and ε are means over polarisations. The film is free-standing and has that mean ε, and the sunlight is AM1.5G. The sphere is far smaller than the wavelength, and a value for a range is a mean over photon energy. The dip is the lowest clear local minimum from 390 to 750 nm, and its place is only rough.", "Correlation, which makes the electrons of a narrow f band heavier, is left out, so the real plasma energies are probably lower. r²SCAN misplaces the f levels of Pa, so the transitions from or to them are unreliable.", "The lowest plasmon is taken as the first energy at which ε₁ rises through zero with an ε₂ under 2, or under 5 if that zero is sharp. The strongest peak of energy loss can lie far higher. Over 8 eV ε₁ often grazes zero, so the plasmon can be many eV wide, and another zero could have counted. Its energy hasn't been tested against measurement.", "The remaining notes are on the crystal's structure and ground state.", "Few compounds of Pa have been made, so a missing competing phase is likelier than usual.", "DFT can miss strong correlation in the 5f bands of protactinium, so the real states at the Fermi level may be quite different."], "values": {"unscreened_plasma_energy_of_free_electrons_eV": 4.22, "least_unscreened_plasma_energy_over_polarisations_eV": 3.65, "polarisation_of_plasmon_and_onset": "across c", "lowest_plasmon_eV": 17.49, "interband_onset_eV": null, "reflectance_percent": {"450 nm": 48, "550 nm": 47, "633 nm": 48, "650 nm": 49}, "permittivity_at_633_nm": {"ε1": 1.4, "ε2": 16}, "dip_in_reflectance": {"wavelength_nm": 410, "reflectance_percent": 41}, "interband_ε2": {"0.5 eV": 48, "0.75 eV": 60, "1 eV": 51, "1.25 eV": 44, "1.5 eV": 27, "2 eV": 16, "3 eV": 11, "5 eV": 10}, "colour_CIELAB": {"L*": 74, "a*": 1, "b*": 0, "C*": 1}, "sunlight_absorbed_by_an_opaque_piece_percent": 43, "daylight_through_a_10_nm_film_percent": 27, "width_of_hyperbolic_range_eV": 0.0, "absorption_of_a_small_sphere_in_water_um2_per_um3": {"400 to 700 nm": 13, "700 to 1350 nm": 4.9}, "mean_interband_ε2_from_800_to_2500_nm": 47}, "structure": {"cell": {"a": 3.522, "c": 4.223}, "sites": [["Pa", "1a", 0, 0, 0], ["Si", "1d", "1/3", "2/3", 0.5], ["B", "1f", "2/3", "1/3", 0.5]], "relaxed_in": "r²SCAN", "starting_structure": "a calculated one from the Open Quantum Materials Database"}, "ground_state": {"method": "r²SCAN", "program": "dft", "energy_above_hull_meV_per_atom": 13, "magnetic_order": "none"}, "notes_on_the_results": {"notes": ["The free electrons' plasma energy is 4.22 eV (4.5 across c and 3.7 along c). The plasmon is given for light polarised across c, where the crystal conducts best. That polarisation's ε₁ first rises through zero at 0.57 eV, but with an ε₂ of 74 that is too damped to count as a plasmon. The lowest zero that is sharp, or has little loss, is the plasmon at 17.49 eV.", "Up to 8 eV, the mean ε₂ of the transitions between bands has local peaks of 60 at 0.8 eV, 22 at 3.6 eV and 16 at 6.9 eV. For light polarised across c, the ε₂ of the transitions between bands is already over 1 at 0.3 eV, the lowest energy that is looked at, so no onset is given. A clear window, in which it stays under 1 just above the plasmon, is looked for only where the plasmon lies under 5 eV.", "At 633 nm, by axis, ε is −1.2 + 18i across c and 6.6 + 12i along c. Depending on the polarisation, it reflects 53% across c and 39% along c, a contrast of 14 points.", "Between 0.5 and 5 eV, a small sphere of it in water absorbs with its most prominent peak at 2.92 eV, where its cross-section for each volume is 17 μm² per μm³ and ε is −0.09 + 14i for the polarisation that absorbs most. By 5 eV that cross-section has risen further, to 47. The sphere's plasmon needs ε₁ near −3.5 and a small ε₂.", "From 4.73 eV to 5.91 eV, ε₁ is negative for one polarisation and positive for another, and that is the widest of several such stretches. But to count as hyperbolic it has to be larger in size than ε₂ in both, and no such range is 0.05 eV wide. Within that stretch it comes nearest at 5.60 eV, where ε is −2.2 + 7.7i across c and 4.7 + 10i along c."]}, "run_times": {"this_property": ["r²SCAN single point with independent-particle optics (3 atoms, 1,440 k-points, 38 bands, k·p interpolation between the k-points): 12 s on 4 vCPUs (AMD EPYC)."]}}